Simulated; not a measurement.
{"formula": "K2TcF6", "space_group": "P-3m1", "property": "infrared spectrum", "method": {"name": "r²SCAN, from the harmonic vibrations at Γ and the Born charges, with those charges from Berry phases, and with the electronic permittivity in HSE06", "program": "dft", "known_error": "In our tests of r²SCAN on 200 measured infrared and Raman lines of 41 crystals, half of the frequencies were within 1.6% and nine in ten within 7%, soft ones worst, but no intensity was compared with a measurement; none of those tests was on a magnet."}, "notes": ["In our tests HSE06's electronic permittivity was 5% below the measured one in MnO, and 7 to 25% below PBEsol+U's in four oxides.", "By symmetry, the optical modes are 3A1g + 4Eg, seen in Raman spectra alone; 3A2u + 4Eu, seen in infrared spectra alone; and A1u + A2g, seen in neither.", "Only a few kinds of bond are examined in naming a mode's motion, so it may also stretch others.", "The magnetic order has less symmetry than the atoms, and the modes are averaged over its domains, so any splitting that it causes is left out.", "The lines are at their harmonic, transverse frequencies. Stability away from Γ wasn't calculated. Intensities are areas, averaged over directions and for a mole of the formula as it's written. A relative one has the largest as 100, and is null where symmetry forbids the line. Brackets give the direction of the field that is absorbed. Only the main shares of the kinetic energy are given.", "The remaining notes are on the crystal's structure and ground state.", "r²SCAN can choose the wrong magnetic order, or give one to a crystal that really has none."], "caution": "The crystal's structure or ground state is in some doubt; see the notes after the results.", "structure": {"cell": {"a": 5.792, "c": 4.582}, "sites": [["K", "2d", "1/3", "2/3", 0.2934], ["Tc", "1a", 0, 0, 0], ["F", "6i", 0.1625, 0.8375, 0.7696]], "relaxed_in": "r²SCAN", "starting_structure": "a measured one from the Crystallography Open Database"}, "values": {"infrared_active_lines": 7, "strongest_line_cm-1": 559, "its_intensity_km_per_mol": 1022, "total_intensity_km_per_mol": 1956, "highest_polar_longitudinal_frequency_cm-1": 638, "lines": [{"frequency_cm-1": 39, "symmetry": "A2g", "relative_intensity": null, "raman_active": false, "kinetic_energy": "F 100%", "motion": "turns TcF₆ groups"}, {"frequency_cm-1": 88, "symmetry": "Eg", "relative_intensity": null, "raman_active": true, "kinetic_energy": "F 100%", "motion": "turns TcF₆ groups"}, {"frequency_cm-1": 105, "symmetry": "A2u (∥ c)", "relative_intensity": 10, "raman_active": false, "kinetic_energy": "K 73%"}, {"frequency_cm-1": 108, "symmetry": "A1g", "relative_intensity": null, "raman_active": true, "kinetic_energy": "K 100%"}, {"frequency_cm-1": 117, "symmetry": "Eu (⊥ c)", "relative_intensity": 26, "raman_active": false, "kinetic_energy": "K 73%, F 18%"}, {"frequency_cm-1": 124, "symmetry": "Eg", "relative_intensity": null, "raman_active": true, "kinetic_energy": "K 99%"}, {"frequency_cm-1": 210, "symmetry": "Eu (⊥ c)", "relative_intensity": 0, "raman_active": false, "kinetic_energy": "F 100%", "motion": "bends TcF₆ groups"}, {"frequency_cm-1": 216, "symmetry": "A1u", "relative_intensity": null, "raman_active": false, "kinetic_energy": "F 100%", "motion": "bends TcF₆ groups"}, {"frequency_cm-1": 231, "symmetry": "Eg", "relative_intensity": null, "raman_active": true, "kinetic_energy": "F 100%", "motion": "bends TcF₆ groups"}, {"frequency_cm-1": 234, "symmetry": "A2u (∥ c)", "relative_intensity": 5, "raman_active": false, "kinetic_energy": "F 73%, Tc 27%", "motion": "bends TcF₆ groups"}, {"frequency_cm-1": 250, "symmetry": "A1g", "relative_intensity": null, "raman_active": true, "kinetic_energy": "F 100%", "motion": "bends TcF₆ groups"}, {"frequency_cm-1": 267, "symmetry": "Eu (⊥ c)", "relative_intensity": 6, "raman_active": false, "kinetic_energy": "F 75%, Tc 24%", "motion": "bends TcF₆ groups"}, {"frequency_cm-1": 516, "symmetry": "Eg", "relative_intensity": null, "raman_active": true, "kinetic_energy": "F 100%", "motion": "stretches Tc–F antisymmetrically"}, {"frequency_cm-1": 555, "symmetry": "A2u (∥ c)", "relative_intensity": 44, "raman_active": false, "kinetic_energy": "F 74%, Tc 26%", "motion": "stretches Tc–F antisymmetrically"}, {"frequency_cm-1": 559, "symmetry": "Eu (⊥ c)", "relative_intensity": 100, "raman_active": false, "kinetic_energy": "F 68%, Tc 32%", "motion": "stretches Tc–F antisymmetrically"}, {"frequency_cm-1": 604, "symmetry": "A1g", "relative_intensity": null, "raman_active": true, "kinetic_energy": "F 100%", "motion": "stretches Tc–F symmetrically"}]}, "ground_state": {"method": "r²SCAN", "program": "dft", "energy_above_hull_meV_per_atom": 0, "magnetic_order": "antiferromagnetic"}, "notes_on_the_results": {"notes": ["The Born charges, as means over directions and each element's atoms, are 1.26 for K, 3.74 for Tc and −1.04 for F. A line's dipole needn't follow from the mean Born charges, since their principal values run from −1.85 to −0.64 for F.", "The remaining notes are on the crystal's structure and ground state.", "Without a U, the gap in r²SCAN of a compound with moments on an open d shell can be several times too narrow."]}, "run_times": {"this_property": ["r²SCAN finite-difference Γ-point phonons with their ground state (18 atoms, 60 k-points, spin-polarised): 2.5 min on 16 vCPUs (AMD EPYC).", "r²SCAN single point with Berry-phase polarisation, 17 runs (18 atoms, 5×5×5 k-mesh, spin-polarised): 10 to 35 s each on 16 vCPUs (AMD EPYC), summing to 7.3 min.", "HSE06 single point (18 atoms, 18 k-points, spin-polarised): 27 s on 16 vCPUs (Intel Xeon).", "HSE06 DFPT permittivity and Born charges with their ground state (18 atoms, 18 k-points, further k-points of its own for the field's response, spin-polarised): 1.9 min on 32 vCPUs (AMD EPYC).", "Together these used 3.8 vCPU-hours."]}}